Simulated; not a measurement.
{"formula": "SrB6", "space_group": "Pm-3m", "property": "relaxed structure and ground state", "method": {"name": "PBE", "program": "dft", "in_general": "The crystal is relaxed with density functional theory in a plane-wave PAW code, using PBE, a GGA functional, with spin. DFT starts from a learned potential's guess (PET-MAD or PET-OMat) where that lies near the starting structure, and from the starting structure too where the guess goes far. A few collinear magnetic orders are tried wherever a moment survives, and the relaxation keeps the starting symmetry unless such an order lowers it. All this is at 0 K, for perfectly ordered crystals, without zero-point energy, spin–orbit coupling, a Hubbard U or long-range dispersion forces."}, "values": {"volume_Å3_per_atom": 10.56, "density_g_per_cm3": 3.42, "formation_energy_eV_per_atom": -0.453, "band_gap_eV": 0.0, "magnetic_order": "none"}, "structure": {"cell": {"a": 4.197}, "sites": [["Sr", "1a", 0, 0, 0], ["B", "6f", 0.2032, 0.5, 0.5]], "relaxed_in": "PBE", "starting_structure": "a measured one from the Crystallography Open Database", "before_relaxation": {"space_group": "Pm-3m", "cell": {"a": 4.19}, "sites": [["Sr", "1a", 0, 0, 0], ["B", "6f", 0.207, 0.5, 0.5]]}}, "measured": ["Measured at an unlisted temperature: a = 4.190 Å (Wyckoff, The Structure of Crystals, supplement to the second edition, 1935; COD 5910016). Cells that old were often given in kX units, and so may be 0.2% too short. The relaxed volume is 0.5% larger. In the measured cell, the relaxed fractional coordinates put every atom within 0.02 Å of its measured place."], "notes_on_the_results": {"notes": ["Relaxed SrB₆: space group Pm-3m, 7 atoms in the primitive cell, 10.56 Å³ per atom, 3.42 g/cm³", "Neighbours: Sr has 24 B at 3.09 Å. B has 5 B (1 at 1.71 and 4 at 1.76 Å) and 4 Sr at 3.09 Å.", "Formation energy: −0.453 eV per atom, from fcc Sr (space group Fm-3m) and α-rhombohedral B (space group R-3m).", "Magnetism: no moments survive from a start with parallel spins.", "Band gap (PBE): none, or under 0.05 eV, as the valence and conduction bands touch or nearly do. The density of states at the Fermi level, averaged over about 0.1 eV, is under 0.02 per eV per atom."]}, "run_times": {"this_calculation": ["The learned potential PET-MAD, first guess at the structure, which DFT may not use (7 atoms): 11 s on 4 vCPUs (Intel Xeon).", "PBE single point, 4 runs (7 atoms): from 2 s (500 k-points) to 3 s (256 k-points, spin-polarised, light settings) on 4 vCPUs (AMD EPYC), summing to 10 s.", "PBE relaxation (7 atoms, 500 k-points, 5 steps): 3 s on 4 vCPUs (AMD EPYC).", "PBE single point with band energies, 4 runs (7 atoms, 500 k-points): from 3 s (bands at 79 k-points) to 5 s (bands at 340 k-points) on 4 vCPUs (AMD EPYC), summing to 14 s.", "Together these used 2.5 vCPU-minutes."]}}